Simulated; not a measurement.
{"series": "Wet etching of SiF₂–O in the ring SiF₂O(SiH₂O), with 3 further water molecules", "what_changes": "the etchant", "about": "These values are gathered from the members' own records, and the series may have further members that aren't given here. A pair of members is compared in the methods that have both. The methods disagree on it if two put it in opposite orders, each by more than any stated margin, and it's otherwise too close to tell if one is within that margin. Signs are counted likewise. A percentage is null where the mean size is within the margin. Agreement between methods doesn't show that they're right.", "quantities": [{"quantity": "the free-energy barrier at 25 °C, in kJ/mol, as the largest rise from the separate reactants, their complex or an intermediate", "methods_and_checks": ["Each cluster is a free molecule, whose name gives the bond that breaks after a dash, or as atoms 1 and 2 of its SMILES, and one step's rate isn't a film's etch rate. The functionals' values are def2-TZVPD single points by PySCF 2.15.1, in SMD water unless another continuum is named, on B3LYP-D4's structures, which a learned potential proposed, and with B3LYP-D4's vibrations. Any CCSD(T) is Psi4 1.11's DLPNO, with MP2's correction to the basis limit and ωB97M-V's solvation. The separate reactants are the cluster alone, and the etchant with its waters, each at 1 mol/L but for water, which is pure. Every method's barrier is along the path whose top is the lowest found by ωB97M-V, though it may start from a minimum beside that path, and every method's highest free energy is on that same path, which needn't be the lowest by the other methods. These calculations missed their check against measurements. ωB97M-V's barriers are 13 kJ/mol (17%) off on average for molecules in water, and order 49 of 53 clearly different pairs rightly, but its differences are about as far off as the measured ones are large. Against films' etch rates it's 27 kJ/mol (30%) off for Si, Ge and their compounds, and 44 (54%) too low for metals' oxides. It orders only 24 of 35 clear pairs of films rightly, and wrongly makes nitride faster than silica in dilute HF, and Ge slower than Si in H₂O₂.", {"for": ["OH⁻", "H₃O⁺ (hydrolysis)", "water, helped by H₃PO₄"], "about": "Water's own path also runs in such a bath, so a barrier above water's doesn't mean that this etchant slows the step."}, {"for": ["H₃O⁺ (hydrolysis)"], "about": "H₃O⁺ has to stay beside the bond, and one of its own few waters attacks, so its barrier is probably higher than in a bath. "}, {"for": ["HF with H₃O⁺"], "about": "The etchant's parts start together, and the cost of bringing them together from a dilute bath is left out."}], "members": [{"member": "water", "note": "Associative. Its record lists a doubt.", "ωB97M-V": 25.7, "PBE0-D3(BJ)": 23.9, "r²SCAN-D4": 23.0, "LC-ωPBE-D3(BJ)": 25.9, "CCSD(T)": 27.4, "ωB97M-V in C-PCM": 30.0}, {"member": "OH⁻", "note": "Associative. Its record lists a doubt.", "ωB97M-V": 36.1, "PBE0-D3(BJ)": 37.0, "r²SCAN-D4": 33.0, "LC-ωPBE-D3(BJ)": 38.5, "CCSD(T)": 37.8, "ωB97M-V in C-PCM": 41.0}, {"member": "H₃O⁺ (hydrolysis)", "note": "Associative. Its record lists a doubt.", "PBE0-D3(BJ)": 34.6, "r²SCAN-D4": 34.0, "LC-ωPBE-D3(BJ)": 38.4, "CCSD(T)": 38.1, "ωB97M-V in C-PCM": 38.8}, {"member": "HF", "note": "Associative. Its record lists a doubt.", "ωB97M-V": 33.0, "PBE0-D3(BJ)": 45.3, "r²SCAN-D4": 35.1, "LC-ωPBE-D3(BJ)": 37.7, "CCSD(T)": 36.7, "ωB97M-V in C-PCM": 35.5}, {"member": "F⁻", "note": "Associative. Its record lists a doubt.", "ωB97M-V": 33.8, "PBE0-D3(BJ)": 35.8, "r²SCAN-D4": 30.4, "LC-ωPBE-D3(BJ)": 36.5, "CCSD(T)": 36.5, "ωB97M-V in C-PCM": 37.6}, {"member": "HF₂⁻", "note": "Associative. Its record lists a doubt.", "ωB97M-V": 38.1, "PBE0-D3(BJ)": 42.7, "r²SCAN-D4": 36.3, "LC-ωPBE-D3(BJ)": 42.5, "CCSD(T)": 44.1, "ωB97M-V in C-PCM": 42.1}, {"member": "HF with H₃O⁺", "note": "Associative. Its zero leaves out the coming together of HF and H₃O⁺ from a dilute bath, whose free energy is +21 kJ/mol by ωB97M-V at 1 mol/L, from three waters round each. Its record lists a doubt.", "ωB97M-V": 33.2, "r²SCAN-D4": 32.2, "LC-ωPBE-D3(BJ)": 37.6, "CCSD(T)": 38.8, "ωB97M-V in C-PCM": 38.8}, {"member": "water, helped by H₃PO₄", "note": "Associative. Its record lists a doubt.", "ωB97M-V": 29.7, "PBE0-D3(BJ)": 26.0, "r²SCAN-D4": 25.0, "LC-ωPBE-D3(BJ)": 28.3, "ωB97M-V in C-PCM": 29.3}]}, {"quantity": "the path's highest free energy above the separate reactants at 25 °C, in kJ/mol", "methods_and_checks": ["Each cluster is a free molecule, whose name gives the bond that breaks after a dash, or as atoms 1 and 2 of its SMILES, and one step's rate isn't a film's etch rate. The functionals' values are def2-TZVPD single points by PySCF 2.15.1, in SMD water unless another continuum is named, on B3LYP-D4's structures, which a learned potential proposed, and with B3LYP-D4's vibrations. Any CCSD(T) is Psi4 1.11's DLPNO, with MP2's correction to the basis limit and ωB97M-V's solvation. The separate reactants are the cluster alone, and the etchant with its waters, each at 1 mol/L but for water, which is pure. Every method's barrier is along the path whose top is the lowest found by ωB97M-V, though it may start from a minimum beside that path, and every method's highest free energy is on that same path, which needn't be the lowest by the other methods. These calculations missed their check against measurements. ωB97M-V's barriers are 13 kJ/mol (17%) off on average for molecules in water, and order 49 of 53 clearly different pairs rightly, but its differences are about as far off as the measured ones are large. Against films' etch rates it's 27 kJ/mol (30%) off for Si, Ge and their compounds, and 44 (54%) too low for metals' oxides. It orders only 24 of 35 clear pairs of films rightly, and wrongly makes nitride faster than silica in dilute HF, and Ge slower than Si in H₂O₂.", {"for": ["OH⁻", "H₃O⁺ (hydrolysis)", "water, helped by H₃PO₄"], "about": "Water's own path also runs in such a bath, so a barrier above water's doesn't mean that this etchant slows the step."}, {"for": ["H₃O⁺ (hydrolysis)"], "about": "H₃O⁺ has to stay beside the bond, and one of its own few waters attacks, so its barrier is probably higher than in a bath. "}, {"for": ["HF with H₃O⁺"], "about": "The etchant's parts start together, and the cost of bringing them together from a dilute bath is left out."}], "members": [{"member": "water", "ωB97M-V": 25.7, "PBE0-D3(BJ)": 23.9, "r²SCAN-D4": 23.0, "LC-ωPBE-D3(BJ)": 25.9, "CCSD(T)": 27.4, "ωB97M-V in C-PCM": 30.0}, {"member": "OH⁻", "ωB97M-V": 36.1, "PBE0-D3(BJ)": 37.0, "r²SCAN-D4": 33.0, "LC-ωPBE-D3(BJ)": 38.5, "CCSD(T)": 37.8, "ωB97M-V in C-PCM": 41.0}, {"member": "H₃O⁺ (hydrolysis)", "PBE0-D3(BJ)": 34.6, "r²SCAN-D4": 34.0, "LC-ωPBE-D3(BJ)": 38.4, "CCSD(T)": 38.1, "ωB97M-V in C-PCM": 38.8}, {"member": "HF", "ωB97M-V": 33.0, "PBE0-D3(BJ)": 32.4, "r²SCAN-D4": 30.5, "LC-ωPBE-D3(BJ)": 34.4, "CCSD(T)": 34.6, "ωB97M-V in C-PCM": 35.5}, {"member": "F⁻", "ωB97M-V": 33.8, "PBE0-D3(BJ)": 35.8, "r²SCAN-D4": 30.4, "LC-ωPBE-D3(BJ)": 36.5, "CCSD(T)": 36.5, "ωB97M-V in C-PCM": 37.6}, {"member": "HF₂⁻", "ωB97M-V": 38.1, "PBE0-D3(BJ)": 38.8, "r²SCAN-D4": 32.1, "LC-ωPBE-D3(BJ)": 42.5, "CCSD(T)": 43.5, "ωB97M-V in C-PCM": 39.6}, {"member": "HF with H₃O⁺", "ωB97M-V": 33.2, "r²SCAN-D4": 32.2, "LC-ωPBE-D3(BJ)": 37.6, "CCSD(T)": 38.8, "ωB97M-V in C-PCM": 38.8}, {"member": "water, helped by H₃PO₄", "ωB97M-V": 29.7, "PBE0-D3(BJ)": 26.0, "r²SCAN-D4": 25.0, "LC-ωPBE-D3(BJ)": 28.3, "ωB97M-V in C-PCM": 29.3}]}, {"quantity": "the free energy of the whole reaction with the neutral reagent, between separate molecules with no explicit water at 25 °C, in kJ/mol", "methods_and_checks": ["Each cluster is a free molecule, whose name gives the bond that breaks after a dash, or as atoms 1 and 2 of its SMILES, and one step's rate isn't a film's etch rate. The functionals' values are def2-TZVPD single points by PySCF 2.15.1, in SMD water unless another continuum is named, on B3LYP-D4's structures, which a learned potential proposed, and with B3LYP-D4's vibrations. Any CCSD(T) is Psi4 1.11's DLPNO, with MP2's correction to the basis limit and ωB97M-V's solvation. The separate reactants are the cluster alone, and the etchant with its waters, each at 1 mol/L but for water, which is pure.", "Against eight measured equilibria, ωB97M-V's net reactions are 28 kJ/mol (109%) too favourable for the four in which HF replaces a borate's OH, and 6 (47%) off on average for the rest.", {"for": ["HF"], "about": "Against the NBS tables (Wagman et al., J. Phys. Chem. Ref. Data 11, Suppl. 2, 1982), ωB97M-V in SMD hydrates a lone HF 14 kJ/mol (43%) too weakly, and a water 4 kJ/mol (16%) too strongly, which by itself makes the side with HF too high."}], "members": [{"member": "water", "ωB97M-V": -106.8, "PBE0-D3(BJ)": -106.0, "r²SCAN-D4": -110.7, "LC-ωPBE-D3(BJ)": -106.5, "CCSD(T)": -107.8, "ωB97M-V in C-PCM": -109.1}, {"member": "HF", "ωB97M-V": -127.2, "PBE0-D3(BJ)": -125.5, "r²SCAN-D4": -133.8, "LC-ωPBE-D3(BJ)": -125.0, "CCSD(T)": -130.4, "ωB97M-V in C-PCM": -126.9}, {"member": "H₃PO₄", "ωB97M-V": -92.2, "PBE0-D3(BJ)": -95.2, "r²SCAN-D4": -97.5, "LC-ωPBE-D3(BJ)": -95.1, "CCSD(T)": -95.0, "ωB97M-V in C-PCM": -93.4}], "agreement": {"margin": 4.0, "all methods": {"on_each_member's_sign": {"agree": 3, "disagree": 0}, "on_each_pair's_order": {"agree": 3, "disagree": 0}}, "PBE0-D3(BJ) against ωB97M-V": {"on_each_member's_sign": {"agree": 3, "disagree": 0}, "on_each_pair's_order": {"agree": 3, "disagree": 0}, "mean_difference": -0.167, "mean_absolute_difference_as_percent_of_the_mean_size": 1.7, "mean_absolute_difference_in_changes_between_members_as_percent_of_their_mean_size": 13.4}, "r²SCAN-D4 against ωB97M-V": {"on_each_member's_sign": {"agree": 3, "disagree": 0}, "on_each_pair's_order": {"agree": 3, "disagree": 0}, "mean_difference": -5.27, "mean_absolute_difference_as_percent_of_the_mean_size": 4.8, "mean_absolute_difference_in_changes_between_members_as_percent_of_their_mean_size": 7.7}, "LC-ωPBE-D3(BJ) against ωB97M-V": {"on_each_member's_sign": {"agree": 3, "disagree": 0}, "on_each_pair's_order": {"agree": 3, "disagree": 0}, "mean_difference": -0.133, "mean_absolute_difference_as_percent_of_the_mean_size": 1.7, "mean_absolute_difference_in_changes_between_members_as_percent_of_their_mean_size": 14.6}, "CCSD(T) against ωB97M-V": {"on_each_member's_sign": {"agree": 3, "disagree": 0}, "on_each_pair's_order": {"agree": 3, "disagree": 0}, "mean_difference": -2.33, "mean_absolute_difference_as_percent_of_the_mean_size": 2.1, "mean_absolute_difference_in_changes_between_members_as_percent_of_their_mean_size": 6.3}, "ωB97M-V in C-PCM against ωB97M-V": {"on_each_member's_sign": {"agree": 3, "disagree": 0}, "on_each_pair's_order": {"agree": 3, "disagree": 0}, "mean_difference": -1.07, "mean_absolute_difference_as_percent_of_the_mean_size": 1.2, "mean_absolute_difference_in_changes_between_members_as_percent_of_their_mean_size": 7.4}}}]}